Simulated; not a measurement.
{"formula": "Mg2In", "space_group": "Pnma", "property": "electric field gradients and quadrupole couplings", "method": {"name": "r²SCAN", "program": "dft", "known_error": "In our tests on 74 crystals, 83 quadrupole couplings of various elements lay typically 10% from the measured ones, and within 25% four times in five, though small ones can be far off."}, "notes": ["The gradients are for atoms at rest. Vzz is the tensor's principal value of largest size. A coupling is the size of eQVzz/h, for the isotope's tabulated quadrupole moment Q (Stone, IAEA, INDC(NDS)-0833, 2021). A site's number counts its element's sites in the structure's order.", "Spin–orbit coupling is left out, which can move the gradients at and beside In. In our tests it moved some heavy elements' by next to nothing, and Bi's in Bi₂Se₃ by over half."], "caution": "Some of these results are doubtful; see the notes after them.", "structure": {"cell": {"a": 6.333, "b": 4.557, "c": 9.349}, "sites": [["Mg", "4c", 0.0918, 0.25, 0.2353], ["Mg", "4c", 0.1454, 0.25, 0.5742], ["In", "4c", 0.1578, 0.25, 0.9036]], "relaxed_in": "r²SCAN", "starting_structure": "a calculated one from the Alexandria database"}, "values": {"sites": {"Mg1": {"Vzz_1e21_V_per_m2": 0.13, "asymmetry": 0.33, "isotope": "25Mg", "quadrupole_coupling_size_MHz": 0.611, "highest_NQR_line_MHz": 0.18}, "Mg2": {"Vzz_1e21_V_per_m2": 0.24, "asymmetry": 0.2, "isotope": "25Mg", "quadrupole_coupling_size_MHz": 1.13, "highest_NQR_line_MHz": 0.338}, "In": {"Vzz_1e21_V_per_m2": 4.88, "asymmetry": 0.46, "Vzz_axis": "at 89° to its shortest bond (to Mg)", "isotope": "115In", "quadrupole_coupling_size_MHz": 91.0, "highest_NQR_line_MHz": 14.9}}}, "ground_state": {"method": "r²SCAN", "program": "dft", "energy_above_hull_meV_per_atom": 11, "magnetic_order": "none"}, "notes_on_the_results": {"notes": ["By Löwdin's projections, In's p orbital along the axis of Vzz holds 0.99 electrons, and the two across it 1.16 each on average. These counts move charge from anions to cations, so they compare only between sites with like neighbours, and to about 0.03 electron. In our tests an imbalance of under 0.2 electron followed the gradient poorly.", "At Mg1 and Mg2, a coarser mesh of k-points may change the gradient by up to a quarter, or by 0.04 × 10²¹ V/m² where it is small.", "The remaining notes are on the crystal's structure and ground state.", "The crystal lies 11 meV per atom above another structure of this formula, one from the Materials Project in space group P-62m."]}, "run_times": {"this_property": ["r²SCAN single point with electric field gradients (12 atoms, 700 k-points): 10 s on 16 vCPUs (Intel Xeon).", "r²SCAN single point with electric field gradients (12 atoms, 320 k-points): 35 s on 4 vCPUs (Intel Xeon).", "r²SCAN single point (12 atoms, 320 k-points): 46 s on 4 vCPUs (Intel Xeon).", "Together these used 8.1 vCPU-minutes."]}}